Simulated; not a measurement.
{"pair": "Ag–Lu", "atomic_numbers": [47, 71], "series": ["Short-range repulsion between Ag and another atom", "Short-range repulsion between Lu and another atom"], "about": "The energy of two neutral atoms as they're pushed together, over that of the separate atoms in the same method. It sets how an ion scatters and slows in plasma etching, sputtering and implantation. Each value is that of the lowest electronic state found with the nuclei at rest. A real collision can be too fast to stay in that state, and can eject electrons, and in a solid the neighbours change the last few eV.", "method": "All-electron calculations in PySCF, spin-unrestricted, with scalar relativity (spin-free X2C), Gaussian nuclei, density fitting and no spin–orbit coupling. The basis is Dyall's uncontracted all-electron triple-zeta one, to which we added even-tempered diffuse functions, and d and f functions in its gaps. It has no counterpoise correction. Of the functionals, r²SCAN is the main one, and only ωB97M-V has a term for dispersion.", "search": "At each distance r²SCAN searched the spins and the numbers of filled σ, π, δ and φ orbitals, in the like double-zeta basis, with real orbitals and the symmetry C2v. It moved one electron at a time, tried the neighbouring distances' configurations and orbitals, and tried opposite spins on the two atoms. The other methods ranked up to twelve of its configurations within 2 eV of its lowest, in that basis. Its own lowest few and each of theirs were then run in the triple-zeta basis, where each method gives its lowest. They all start from r²SCAN's orbitals, so they can miss a state that it puts higher or lacks, as where Hartree–Fock would part the two spins further, or slide into another of the same symmetry. No solution's stability was tested, so one may be a saddle point, and too high. For each free atom, up to eight within 2 eV were run in every method. A d-block atom was also run from every high-spin filling of its s and d orbitals, and of their hybrids. Under about 100 eV, Hartree–Fock then made a like search of its own for the pair, and gives the lower of its two results. MP2 and CCSD(T) weren't run on that search's states.", "correlated_methods": "CCSD(T) is unrestricted MP2 in the triple-zeta basis, plus the difference between CCSD(T) and MP2 in the double-zeta one, without its highest empty orbitals. For the pair it's the lowest over the configurations that are lowest in r²SCAN, ωB97M-V or MP2. A run with an amplitude over 0.6 has broken down, and isn't counted, for the pair or for an atom. CCSD(T) also needs the same Hartree–Fock determinant in both bases. So under 100 eV it isn't given where a jump in the difference between their MP2 correlation energies suggests otherwise, as at about 0.2% of points. MP2 and CCSD(T) correlate the outer 34 of the 118 electrons, and are given only at distances where a gap still lies between those and the rest. In MP2 tests of four heavy pairs that freeze shallow shells, that raised the repulsion by up to 4% at 20 to 110 eV, and by up to 16% at a few eV.", "formulas": "ZBL, Kr–C and Molière aren't calculations of this pair. They're the general screened Coulomb formulas that simulators of sputtering and implantation use, with the last two on Firsov's screening length, as in SDTrimSP's manual (Mutzke et al., report IPP 2019-02).", "numerical_checks": "A sample of 89 pairs was searched again, about twice as widely. Atoms with open d shells are the hardest to search, and there is one such atom in 39 of those pairs, and two in 14. Of the sample's 1845 distances, the second search was over 0.05 eV lower at 5 (at worst by 0.08 eV, for Mg–La at 2.2 Å, or 4% of its energy of 2.11 eV), and the first at 4 (at worst by 0.12 eV, for Br–Zr at 2 Å, or 7.1% of its energy of -1.67 eV). At 24 test geometries of 12 pairs, a much finer grid, exact integrals on the same density, and dropping fewer nearly dependent functions each moved r²SCAN's repulsion by at most 0.004 eV, and at most 0.7%.", "lab_check": "This sort of pair hasn't been checked against measurements, which we have only for pairs of noble gases. Pairs of noble gases missed our check against 26 curves of 14 pairs, which were fitted to the scattering of fast beams between 1954 and 1974, and mostly come from one review (Leonas, Sov. Phys. Usp. 15, 266 (1973)). At the middles of those curves, from 0.4 to 78 eV, r²SCAN's closest approach is off by a mean 5.4% (the mark was 5%, the signed mean is +3.7% and the worst 13%), CCSD(T)'s by 5.4% and the ZBL formula's by 9.7%. In its changes between pairs, of a mean 0.61 Å, r²SCAN is off by 21% (the mark was a third), with the right sign in 219 of the 222 over 0.1 Å.", "free_atoms_in_r²SCAN": {"Ag": {"spin": 1, "highest_filled_level_eV": -4.94}, "Lu": {"spin": 1, "highest_filled_level_eV": -2.62}}, "energies_eV": [{"distance_Å": 0.4, "r²SCAN": 7524.9, "LDA": 7506.6, "PBE0": 7520.3, "ωB97M-V": 7525.4, "Hartree–Fock": 7527.7, "ZBL": 8274.0, "Kr–C": 7320.9, "Molière": 8803.7}, {"distance_Å": 0.45, "r²SCAN": 5215.0, "LDA": 5201.1, "PBE0": 5211.5, "ωB97M-V": 5215.6, "Hartree–Fock": 5214.7, "MP2": 5221.4, "CCSD(T)": 5219.9, "ZBL": 5840.2, "Kr–C": 5108.8, "Molière": 6386.0}, {"distance_Å": 0.5, "r²SCAN": 3659.5, "LDA": 3648.9, "PBE0": 3657.1, "ωB97M-V": 3660.5, "Hartree–Fock": 3658.0, "ZBL": 4217.0, "Kr–C": 3645.7, "Molière": 4702.9}, {"distance_Å": 0.6, "r²SCAN": 1946.9, "LDA": 1939.7, "PBE0": 1946.2, "ωB97M-V": 1948.9, "Hartree–Fock": 1947.1, "ZBL": 2317.5, "Kr–C": 1957.5, "Molière": 2634.3}, {"distance_Å": 0.7, "r²SCAN": 1105.7, "LDA": 1100.3, "PBE0": 1105.5, "ωB97M-V": 1107.7, "Hartree–Fock": 1107.3, "ZBL": 1342.7, "Kr–C": 1108.4, "Molière": 1520.8}, {"distance_Å": 0.8, "r²SCAN": 642.2, "LDA": 638.0, "PBE0": 642.5, "ωB97M-V": 644.2, "Hartree–Fock": 645.5, "ZBL": 809.2, "Kr–C": 651.8, "Molière": 896.8}, {"distance_Å": 0.9, "r²SCAN": 379.8, "LDA": 376.8, "PBE0": 380.5, "ωB97M-V": 381.9, "Hartree–Fock": 383.6, "MP2": 379.0, "CCSD(T)": 381.1, "ZBL": 503.3, "Kr–C": 393.9, "Molière": 537.3}, {"distance_Å": 1.0, "r²SCAN": 230.7, "LDA": 228.4, "PBE0": 231.6, "ωB97M-V": 232.6, "Hartree–Fock": 234.5, "MP2": 229.7, "CCSD(T)": 231.7, "ZBL": 321.4, "Kr–C": 242.8, "Molière": 326.0}, {"distance_Å": 1.1, "r²SCAN": 143.8, "LDA": 141.8, "PBE0": 144.7, "ωB97M-V": 145.5, "Hartree–Fock": 147.5, "MP2": 142.8, "CCSD(T)": 144.7, "ZBL": 210.1, "Kr–C": 151.9, "Molière": 199.8}, {"distance_Å": 1.2, "r²SCAN": 91.22, "LDA": 89.46, "PBE0": 92.05, "ωB97M-V": 92.78, "Hartree–Fock": 94.69, "MP2": 90.18, "CCSD(T)": 92.04, "ZBL": 140.3, "Kr–C": 96.15, "Molière": 123.5}, {"distance_Å": 1.3, "r²SCAN": 58.41, "LDA": 56.8, "PBE0": 59.19, "ωB97M-V": 59.82, "Hartree–Fock": 61.63, "MP2": 57.61, "CCSD(T)": 59.19, "ZBL": 95.4, "Kr–C": 61.39, "Molière": 76.83}, {"distance_Å": 1.4, "r²SCAN": 37.49, "LDA": 35.82, "PBE0": 38.16, "ωB97M-V": 38.63, "Hartree–Fock": 40.53, "MP2": 36.73, "CCSD(T)": 38.18, "ZBL": 66.02, "Kr–C": 39.47, "Molière": 48.09}, {"distance_Å": 1.5, "r²SCAN": 23.89, "LDA": 22.37, "PBE0": 24.53, "ωB97M-V": 24.92, "Hartree–Fock": 26.95, "MP2": 23.3, "CCSD(T)": 24.51, "ZBL": 46.41, "Kr–C": 25.53, "Molière": 30.26}, {"distance_Å": 1.6, "r²SCAN": 15.12, "LDA": 13.58, "PBE0": 15.73, "ωB97M-V": 15.99, "Hartree–Fock": 18.07, "MP2": 14.47, "CCSD(T)": 15.47, "ZBL": 33.08, "Kr–C": 16.6, "Molière": 19.12}, {"distance_Å": 1.8, "r²SCAN": 5.59, "LDA": 4.142, "PBE0": 6.063, "ωB97M-V": 6.203, "Hartree–Fock": 8.286, "MP2": 4.964, "CCSD(T)": 5.696, "ZBL": 17.42, "Kr–C": 7.098, "Molière": 7.725}, {"distance_Å": 2.0, "r²SCAN": 1.303, "LDA": 0.05, "PBE0": 1.704, "ωB97M-V": 1.789, "Hartree–Fock": 3.894, "MP2": 0.764, "CCSD(T)": 1.311, "ZBL": 9.533, "Kr–C": 3.075, "Molière": 3.16}, {"distance_Å": 2.2, "r²SCAN": -0.663, "LDA": -1.753, "PBE0": -0.349, "ωB97M-V": -0.324, "Hartree–Fock": 1.645, "MP2": -1.156, "CCSD(T)": -0.746, "ZBL": 5.371, "Kr–C": 1.346, "Molière": 1.305}, {"distance_Å": 2.4, "r²SCAN": -1.539, "LDA": -2.493, "PBE0": -1.313, "ωB97M-V": -1.344, "Hartree–Fock": 0.37, "MP2": -1.987, "CCSD(T)": -1.701, "ZBL": 3.093, "Kr–C": 0.594, "Molière": 0.544}], "closest_approach": {"about": "The turning point of a head-on collision with that energy in the centre-of-mass frame, by interpolating each method's energies.", "values": [{"energy_eV": 1, "distance_Å": {"r²SCAN": 2.023, "LDA": 1.936, "PBE0": 2.053, "ωB97M-V": 2.059, "Hartree–Fock": 2.279, "MP2": 1.983, "CCSD(T)": 2.022, "ZBL": 2.827, "Kr–C": 2.272, "Molière": 2.261}, "formulas'_errors_in_%_of_r²SCAN's_distance": {"ZBL": 39.8, "Kr–C": 12.4, "Molière": 11.8}, "of_the_methods_but_Hartree–Fock": {"spread_in_%_of_r²SCAN's_distance": 6.1, "against_ZBL": "all stop the atoms closer together"}}, {"energy_eV": 3, "distance_Å": {"r²SCAN": 1.901, "LDA": 1.842, "PBE0": 1.923, "ωB97M-V": 1.928, "Hartree–Fock": 2.067, "MP2": 1.874, "CCSD(T)": 1.904, "ZBL": 2.411, "Kr–C": 2.006, "Molière": 2.012}, "formulas'_errors_in_%_of_r²SCAN's_distance": {"ZBL": 26.8, "Kr–C": 5.5, "Molière": 5.8}, "of_the_methods_but_Hartree–Fock": {"spread_in_%_of_r²SCAN's_distance": 4.6, "against_ZBL": "all stop the atoms closer together"}}, {"energy_eV": 10, "distance_Å": {"r²SCAN": 1.687, "LDA": 1.658, "PBE0": 1.698, "ωB97M-V": 1.702, "Hartree–Fock": 1.751, "MP2": 1.674, "CCSD(T)": 1.691, "ZBL": 1.984, "Kr–C": 1.719, "Molière": 1.743}, "formulas'_errors_in_%_of_r²SCAN's_distance": {"ZBL": 17.6, "Kr–C": 1.9, "Molière": 3.3}, "of_the_methods_but_Hartree–Fock": {"spread_in_%_of_r²SCAN's_distance": 2.7, "against_ZBL": "all stop the atoms closer together"}}, {"energy_eV": 30, "distance_Å": {"r²SCAN": 1.45, "LDA": 1.438, "PBE0": 1.454, "ωB97M-V": 1.458, "Hartree–Fock": 1.473, "MP2": 1.445, "CCSD(T)": 1.455, "ZBL": 1.63, "Kr–C": 1.463, "Molière": 1.502}, "formulas'_errors_in_%_of_r²SCAN's_distance": {"ZBL": 12.4, "Kr–C": 0.9, "Molière": 3.6}, "of_the_methods_but_Hartree–Fock": {"spread_in_%_of_r²SCAN's_distance": 1.4, "against_ZBL": "all stop the atoms closer together"}}, {"energy_eV": 100, "distance_Å": {"r²SCAN": 1.18, "LDA": 1.176, "PBE0": 1.181, "ωB97M-V": 1.183, "Hartree–Fock": 1.188, "MP2": 1.177, "CCSD(T)": 1.181, "ZBL": 1.288, "Kr–C": 1.191, "Molière": 1.244}, "formulas'_errors_in_%_of_r²SCAN's_distance": {"ZBL": 9.2, "Kr–C": 1.0, "Molière": 5.5}, "of_the_methods_but_Hartree–Fock": {"spread_in_%_of_r²SCAN's_distance": 0.6, "against_ZBL": "all stop the atoms closer together"}}, {"energy_eV": 300, "distance_Å": {"r²SCAN": 0.947, "LDA": 0.945, "PBE0": 0.947, "ωB97M-V": 0.948, "Hartree–Fock": 0.949, "MP2": 0.947, "CCSD(T)": 0.948, "ZBL": 1.016, "Kr–C": 0.956, "Molière": 1.017}, "formulas'_errors_in_%_of_r²SCAN's_distance": {"ZBL": 7.3, "Kr–C": 1.0, "Molière": 7.4}, "of_the_methods_but_Hartree–Fock": {"spread_in_%_of_r²SCAN's_distance": 0.3, "against_ZBL": "all stop the atoms closer together"}}, {"energy_eV": 1000, "distance_Å": {"r²SCAN": 0.718, "LDA": 0.717, "PBE0": 0.718, "ωB97M-V": 0.719, "Hartree–Fock": 0.719, "ZBL": 0.757, "Kr–C": 0.719, "Molière": 0.779}, "formulas'_errors_in_%_of_r²SCAN's_distance": {"ZBL": 5.4, "Kr–C": 0.1, "Molière": 8.5}, "of_the_methods_but_Hartree–Fock": {"spread_in_%_of_r²SCAN's_distance": 0.2, "against_ZBL": "all stop the atoms closer together"}}, {"energy_eV": 3000, "distance_Å": {"r²SCAN": 0.53, "LDA": 0.529, "PBE0": 0.53, "ωB97M-V": 0.53, "Hartree–Fock": 0.53, "ZBL": 0.556, "Kr–C": 0.53, "Molière": 0.577}, "formulas'_errors_in_%_of_r²SCAN's_distance": {"ZBL": 4.8, "Kr–C": 0.1, "Molière": 8.9}, "of_the_methods_but_Hartree–Fock": {"spread_in_%_of_r²SCAN's_distance": 0.1, "against_ZBL": "all stop the atoms closer together"}}]}, "momentum_transfer_cross_section": {"about": "The classical scattering integral of 1 − cos θ over the impact area, at that energy in the centre-of-mass frame, by our own quadrature. A calculated curve counts only where it's positive, so the pair's attraction is left out. The nuclear stopping is the energy that the moving atom loses to one at rest, integrated over the impact area, and so is that area times half its loss in a head-on collision. It's for the elements' mean masses, and leaves out electronic stopping.", "values": [{"energy_eV": 100, "area_Å²": {"r²SCAN": 4.99, "LDA": 4.95, "PBE0": 5.0, "ωB97M-V": 5.02, "Hartree–Fock": 5.05, "MP2": 4.97, "CCSD(T)": 5.01, "ZBL": 5.98, "Kr–C": 5.04, "Molière": 5.43}, "formulas'_errors_in_%_of_r²SCAN's_area": {"ZBL": 20.0, "Kr–C": 1.1, "Molière": 8.9}, "nuclear_stopping": {"Ag on Lu": {"energy_in_the_laboratory_eV": 162, "eV_Å²": {"r²SCAN": 380.0, "ZBL": 456.0}}, "Lu on Ag": {"energy_in_the_laboratory_eV": 262, "eV_Å²": {"r²SCAN": 617.0, "ZBL": 740.0}}}}, {"energy_eV": 300, "area_Å²": {"r²SCAN": 3.27, "LDA": 3.26, "PBE0": 3.27, "ωB97M-V": 3.28, "Hartree–Fock": 3.28, "MP2": 3.26, "CCSD(T)": 3.27, "ZBL": 3.79, "Kr–C": 3.33, "Molière": 3.71}, "formulas'_errors_in_%_of_r²SCAN's_area": {"ZBL": 16.0, "Kr–C": 1.9, "Molière": 13.7}, "nuclear_stopping": {"Ag on Lu": {"energy_in_the_laboratory_eV": 485, "eV_Å²": {"r²SCAN": 748.0, "ZBL": 867.0}}, "Lu on Ag": {"energy_in_the_laboratory_eV": 787, "eV_Å²": {"r²SCAN": 1210.0, "ZBL": 1410.0}}}}, {"energy_eV": 1000, "area_Å²": {"r²SCAN": 1.93, "LDA": 1.93, "PBE0": 1.93, "ωB97M-V": 1.93, "Hartree–Fock": 1.93, "ZBL": 2.17, "Kr–C": 1.95, "Molière": 2.26}, "formulas'_errors_in_%_of_r²SCAN's_area": {"ZBL": 12.2, "Kr–C": 0.8, "Molière": 17.0}, "nuclear_stopping": {"Ag on Lu": {"energy_in_the_laboratory_eV": 1617, "eV_Å²": {"r²SCAN": 1470.0, "ZBL": 1650.0}}, "Lu on Ag": {"energy_in_the_laboratory_eV": 2622, "eV_Å²": {"r²SCAN": 2390.0, "ZBL": 2680.0}}}}, {"energy_eV": 3000, "area_Å²": {"r²SCAN": 1.1, "LDA": 1.09, "PBE0": 1.1, "ωB97M-V": 1.1, "Hartree–Fock": 1.1, "ZBL": 1.21, "Kr–C": 1.1, "Molière": 1.3}, "formulas'_errors_in_%_of_r²SCAN's_area": {"ZBL": 10.3, "Kr–C": 0.2, "Molière": 18.8}, "nuclear_stopping": {"Ag on Lu": {"energy_in_the_laboratory_eV": 4850, "eV_Å²": {"r²SCAN": 2510.0, "ZBL": 2770.0}}, "Lu on Ag": {"energy_in_the_laboratory_eV": 7866, "eV_Å²": {"r²SCAN": 4070.0, "ZBL": 4490.0}}}}]}, "electronic_states": {"about": "In r²SCAN. The screening is the energy as a share of the bare nuclei's repulsion. The spin is the excess of electrons with one spin over those with the other, or 2S. Where S² is well over S(S + 1), the determinant mixes several spin states, and its spin needn't be the true ground state's. Other methods' spins are given where their lowest configuration's differs. A dipole is positive if the second atom's end is. The next configuration's energy is over the lowest's, and is given only where one that was run lies within 1 eV. It has to differ in its numbers of σ, π, δ or φ electrons, or of doubly filled orbitals.", "values": [{"distance_Å": 0.4, "screening": 0.0626, "electrons": "42 σ, 48 π, 24 δ, 4 φ", "spin": 0, "S²": 0.34, "highest_filled_level_eV": -3.18, "dipole_D": 0.66, "next_configuration_eV": 0.18, "starts_tried": 24}, {"distance_Å": 0.45, "screening": 0.0488, "electrons": "43 σ, 49 π, 22 δ, 4 φ", "spin": 4, "S²": 6.01, "highest_filled_level_eV": -3.87, "dipole_D": -0.72, "next_configuration_eV": 0.05, "starts_tried": 26}, {"distance_Å": 0.5, "screening": 0.0381, "electrons": "43 σ, 50 π, 21 δ, 4 φ", "spin": 4, "S²": 6.01, "highest_filled_level_eV": -3.72, "dipole_D": 1.59, "next_configuration_eV": 0.38, "starts_tried": 27}, {"distance_Å": 0.6, "screening": 0.0243, "electrons": "43 σ, 50 π, 21 δ, 4 φ", "spin": 4, "S²": 6.0, "highest_filled_level_eV": -2.86, "dipole_D": 4.2, "next_configuration_eV": 0.29, "starts_tried": 24}, {"distance_Å": 0.7, "screening": 0.0161, "electrons": "44 σ, 50 π, 20 δ, 4 φ", "spin": 4, "S²": 6.0, "highest_filled_level_eV": -3.77, "dipole_D": -0.04, "next_configuration_eV": 0.27, "starts_tried": 21}, {"distance_Å": 0.8, "screening": 0.0107, "electrons": "44 σ, 50 π, 20 δ, 4 φ", "spin": 2, "S²": 2.09, "highest_filled_level_eV": -4.32, "dipole_D": 4.42, "spin_in_other_methods": {"Hartree–Fock": 4}, "next_configuration_eV": 0.52, "starts_tried": 20}, {"distance_Å": 0.9, "screening": 0.00711, "electrons": "44 σ, 50 π, 20 δ, 4 φ", "spin": 2, "S²": 2.02, "highest_filled_level_eV": -4.43, "dipole_D": 4.56, "next_configuration_eV": 0.87, "starts_tried": 18}, {"distance_Å": 1.0, "screening": 0.0048, "electrons": "44 σ, 50 π, 20 δ, 4 φ", "spin": 2, "S²": 2.02, "highest_filled_level_eV": -4.28, "dipole_D": 4.62, "next_configuration_eV": 0.95, "starts_tried": 16}, {"distance_Å": 1.1, "screening": 0.00329, "electrons": "44 σ, 50 π, 20 δ, 4 φ", "spin": 2, "S²": 2.01, "highest_filled_level_eV": -4.13, "dipole_D": 4.64, "next_configuration_eV": 0.73, "starts_tried": 16}, {"distance_Å": 1.2, "screening": 0.00228, "electrons": "44 σ, 50 π, 20 δ, 4 φ", "spin": 2, "S²": 2.03, "highest_filled_level_eV": -3.97, "dipole_D": 4.55, "next_configuration_eV": 0.48, "starts_tried": 16}, {"distance_Å": 1.3, "screening": 0.00158, "electrons": "44 σ, 50 π, 20 δ, 4 φ", "spin": 2, "S²": 2.07, "highest_filled_level_eV": -3.8, "dipole_D": 4.41, "next_configuration_eV": 0.22, "starts_tried": 18}, {"distance_Å": 1.4, "screening": 0.00109, "electrons": "45 σ, 49 π, 20 δ, 4 φ", "spin": 2, "S²": 2.01, "highest_filled_level_eV": -3.85, "dipole_D": 2.37, "next_configuration_eV": 0.03, "starts_tried": 18}, {"distance_Å": 1.5, "screening": 0.000746, "electrons": "45 σ, 49 π, 20 δ, 4 φ", "spin": 2, "S²": 2.01, "highest_filled_level_eV": -3.65, "dipole_D": 2.55, "next_configuration_eV": 0.22, "starts_tried": 18}, {"distance_Å": 1.6, "screening": 0.000503, "electrons": "45 σ, 49 π, 20 δ, 4 φ", "spin": 2, "S²": 2.01, "highest_filled_level_eV": -3.46, "dipole_D": 2.76, "spin_in_other_methods": {"LDA": 0, "ωB97M-V": 0, "MP2": 0, "CCSD(T)": 0}, "next_configuration_eV": 0.06, "starts_tried": 19}, {"distance_Å": 1.8, "screening": 0.000209, "electrons": "46 σ, 48 π, 20 δ, 4 φ", "spin": 0, "S²": 0.0, "highest_filled_level_eV": -3.65, "dipole_D": 1.25, "spin_in_other_methods": {"Hartree–Fock": 2}, "next_configuration_eV": 0.16, "starts_tried": 16}, {"distance_Å": 2.0, "screening": 5.42e-05, "electrons": "46 σ, 48 π, 20 δ, 4 φ", "spin": 0, "S²": 0.0, "highest_filled_level_eV": -3.71, "dipole_D": 1.28, "spin_in_other_methods": {"Hartree–Fock": 2}, "next_configuration_eV": 0.37, "starts_tried": 15}, {"distance_Å": 2.2, "screening": -3.04e-05, "electrons": "46 σ, 48 π, 20 δ, 4 φ", "spin": 0, "S²": 0.0, "highest_filled_level_eV": -3.78, "dipole_D": 1.31, "next_configuration_eV": 0.52, "starts_tried": 13}, {"distance_Å": 2.4, "screening": -7.68e-05, "electrons": "46 σ, 48 π, 20 δ, 4 φ", "spin": 0, "S²": 0.0, "highest_filled_level_eV": -3.84, "dipole_D": 1.48, "next_configuration_eV": 0.57, "starts_tried": 13}]}, "convergence_with_the_basis": [{"distance_Å": 0.5, "r²SCAN_eV": {"double_zeta": 3698.2, "triple_zeta": 3659.5, "quadruple_zeta": 3650.3}, "triple_over_quadruple_in_%": 0.3}, {"distance_Å": 1.0, "r²SCAN_eV": {"double_zeta": 235.6, "triple_zeta": 230.7, "quadruple_zeta": 229.2}, "triple_over_quadruple_in_%": 0.6}, {"distance_Å": 1.5, "r²SCAN_eV": {"double_zeta": 24.02, "triple_zeta": 23.89, "quadruple_zeta": 23.71}, "triple_over_quadruple_in_%": 0.8}, {"distance_Å": 1.8, "r²SCAN_eV": {"double_zeta": 5.614, "triple_zeta": 5.59, "quadruple_zeta": 5.564}, "triple_over_quadruple_in_%": 0.4}], "against_VASP": {"about": "How close VASP's PAW files can come. These are other runs than those above: r²SCAN without spin and with Fermi smearing of 0.3 eV, for the pair and its atoms, so that both codes treat spin and occupations alike. The values are free energies. VASP had its PBE-made files, a cubic box of 11 Å and the stated cutoff. Its error is against PySCF with all electrons, and includes those of its frozen cores, its overlapping spheres, its cutoff and its box, and that of PySCF's basis. The box's reached 3.5% in tests with Cs, at 3 eV. VASP's error is given as a percentage only where the all-electron repulsion is over 3 eV. A null is a run that didn't converge or finish, as VASP's may not where its spheres overlap far.", "values": [{"distance_Å": 1.1, "all_electrons_eV": 144.1, "VASP_eV": {"Ag and Lu_3 at 400 eV": 72.05, "Ag_pv and Lu at 400 eV": 208.2, "Ag_sv_GW and Lu at 900 eV": 263.4}, "error_in_%": {"Ag and Lu_3 at 400 eV": -50.0, "Ag_pv and Lu at 400 eV": 44.4, "Ag_sv_GW and Lu at 900 eV": 82.8}}, {"distance_Å": 1.2, "all_electrons_eV": 91.44, "VASP_eV": {"Ag and Lu_3 at 400 eV": 47.08, "Ag_pv and Lu at 400 eV": 130.0, "Ag_sv_GW and Lu at 900 eV": 161.4}, "error_in_%": {"Ag and Lu_3 at 400 eV": -48.5, "Ag_pv and Lu at 400 eV": 42.2, "Ag_sv_GW and Lu at 900 eV": 76.5}}, {"distance_Å": 1.3, "all_electrons_eV": 58.46, "VASP_eV": {"Ag and Lu_3 at 400 eV": 32.15, "Ag_pv and Lu at 400 eV": 80.4, "Ag_sv_GW and Lu at 900 eV": 96.61}, "error_in_%": {"Ag and Lu_3 at 400 eV": -45.0, "Ag_pv and Lu at 400 eV": 37.5, "Ag_sv_GW and Lu at 900 eV": 65.3}}, {"distance_Å": 1.4, "all_electrons_eV": 37.38, "VASP_eV": {"Ag and Lu_3 at 400 eV": 22.73, "Ag_pv and Lu at 400 eV": 49.54, "Ag_sv_GW and Lu at 900 eV": 56.57}, "error_in_%": {"Ag and Lu_3 at 400 eV": -39.2, "Ag_pv and Lu at 400 eV": 32.6, "Ag_sv_GW and Lu at 900 eV": 51.4}}, {"distance_Å": 1.5, "all_electrons_eV": 23.78, "VASP_eV": {"Ag and Lu_3 at 400 eV": 16.28, "Ag_pv and Lu at 400 eV": 30.48, "Ag_sv_GW and Lu at 900 eV": 32.73}, "error_in_%": {"Ag and Lu_3 at 400 eV": -31.5, "Ag_pv and Lu at 400 eV": 28.2, "Ag_sv_GW and Lu at 900 eV": 37.7}}, {"distance_Å": 1.6, "all_electrons_eV": 14.98, "VASP_eV": {"Ag and Lu_3 at 400 eV": 11.5, "Ag_pv and Lu at 400 eV": 18.69, "Ag_sv_GW and Lu at 900 eV": 18.98}, "error_in_%": {"Ag and Lu_3 at 400 eV": -23.2, "Ag_pv and Lu at 400 eV": 24.8, "Ag_sv_GW and Lu at 900 eV": 26.7}}, {"distance_Å": 1.8, "all_electrons_eV": 5.496, "VASP_eV": {"Ag and Lu_3 at 400 eV": 4.957, "Ag_pv and Lu at 400 eV": 6.61, "Ag_sv_GW and Lu at 900 eV": 6.334}, "error_in_%": {"Ag and Lu_3 at 400 eV": -9.8, "Ag_pv and Lu at 400 eV": 20.3, "Ag_sv_GW and Lu at 900 eV": 15.3}}, {"distance_Å": 2.0, "all_electrons_eV": 1.32, "VASP_eV": {"Ag and Lu_3 at 400 eV": 1.153, "Ag_pv and Lu at 400 eV": 1.625, "Ag_sv_GW and Lu at 900 eV": 1.544}}, {"distance_Å": 2.2, "all_electrons_eV": -0.583, "VASP_eV": {"Ag and Lu_3 at 400 eV": -0.727, "Ag_pv and Lu at 400 eV": -0.485, "Ag_sv_GW and Lu at 900 eV": -0.497}}, {"distance_Å": 2.4, "all_electrons_eV": -1.427, "VASP_eV": {"Ag and Lu_3 at 400 eV": -1.51, "Ag_pv and Lu at 400 eV": -1.385, "Ag_sv_GW and Lu at 900 eV": -1.379}}]}, "run_times": ["a free atom's levels in PySCF, in r²SCAN and then Hartree–Fock, to choose its frozen core, 2 runs (1 atoms): 4 to 18 s each on 16 vCPUs (AMD EPYC).", "all-electron runs of a free atom in PySCF: a search of its configurations in r²SCAN, and then LDA, PBE0, ωB97M-V, Hartree–Fock, MP2 and CCSD(T), 2 runs (1 atoms): 29 to 147 s each on 16 vCPUs (AMD EPYC).", "all-electron runs of the pair at each distance in PySCF: a search of its configurations in r²SCAN, and then LDA, PBE0, ωB97M-V, Hartree–Fock, MP2 and CCSD(T) (2 atoms): 14,841 s on 32 vCPUs (AMD EPYC).", "a search of the pair's configurations, in all-electron Hartree–Fock in PySCF (2 atoms): 7,066 s on 32 vCPUs (AMD EPYC).", "all-electron runs of a free atom in PySCF, from each high-spin filling of its s and d orbitals: r²SCAN, LDA, PBE0, ωB97M-V, Hartree–Fock, MP2 and CCSD(T), 2 runs (1 atoms): 32 to 289 s each on 16 vCPUs (Intel Xeon).", "all-electron r²SCAN single points without spin in PySCF, of the pair and its atoms (2 atoms): 475 s on 16 vCPUs (AMD EPYC)."]}